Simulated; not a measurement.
{"series": "Ru adatoms on monolayer h-BN, under strain", "what_changes": "the biaxial strain", "about": "These values are gathered from the members' own records, and the series may have further members that aren't given here. A pair of members is compared in the methods that have both. The methods disagree on it if two put it in opposite orders, each by more than any stated margin, and it's otherwise too close to tell if one is within that margin. Signs are counted likewise. A percentage is null where the mean size is within the margin. Agreement between methods doesn't show that they're right.", "quantities": [{"quantity": "barrier for hopping, in the easiest direction, in eV", "methods_and_checks": ["Plane-wave PAW in the DFT code. Sites and paths were searched on a learned potential that was corrected to each member's first method, and were converged in every semilocal one, while any hybrid's values are single points. A barrier for hopping is the highest saddle on the lowest route that was found from the adatom's lowest site to a copy of it, less that site's energy. On flat faces, mostly of metals, r²SCAN+rVV10's barriers have a median error of 26% against 87 measurements, which misses our mark of 20%. Only 9 of them weren't on metals."], "members": [{"member": "no strain", "r²SCAN+rVV10": 0.342, "rev-vdW-DF2": 0.347, "PBEsol": 0.496, "HSE06": 0.302}, {"member": "1.5% of biaxial tension", "r²SCAN+rVV10": 0.382, "rev-vdW-DF2": 0.387, "PBEsol": 0.55, "HSE06": 0.34}, {"member": "3% of biaxial tension", "r²SCAN+rVV10": 0.421, "rev-vdW-DF2": 0.426, "PBEsol": 0.603, "HSE06": 0.374}], "agreement": {"margin": 0.02, "all methods": {"on_each_member's_sign": {"agree": 3, "disagree": 0}, "on_each_pair's_order": {"agree": 3, "disagree": 0}}, "rev-vdW-DF2 against r²SCAN+rVV10": {"on_each_member's_sign": {"agree": 3, "disagree": 0}, "on_each_pair's_order": {"agree": 3, "disagree": 0}, "mean_difference": 0.005, "mean_absolute_difference_as_percent_of_the_mean_size": 1.3, "mean_absolute_difference_in_changes_between_members_as_percent_of_their_mean_size": 0.0}, "PBEsol against r²SCAN+rVV10": {"on_each_member's_sign": {"agree": 3, "disagree": 0}, "on_each_pair's_order": {"agree": 3, "disagree": 0}, "mean_difference": 0.168, "mean_absolute_difference_as_percent_of_the_mean_size": 44.0, "mean_absolute_difference_in_changes_between_members_as_percent_of_their_mean_size": 35.4}, "HSE06 against r²SCAN+rVV10": {"on_each_member's_sign": {"agree": 3, "disagree": 0}, "on_each_pair's_order": {"agree": 3, "disagree": 0}, "mean_difference": -0.043, "mean_absolute_difference_as_percent_of_the_mean_size": 11.3, "mean_absolute_difference_in_changes_between_members_as_percent_of_their_mean_size": 8.9}}}, {"quantity": "adsorption energy, in eV", "methods_and_checks": ["Plane-wave PAW in the DFT code. Sites and paths were searched on a learned potential that was corrected to each member's first method, and were converged in every semilocal one, while any hybrid's values are single points. An adsorption energy is from the clean slab and the free atom, and is negative where the atom binds. Against 26 measured adsorption energies of metal atoms, nearly all on metals, r²SCAN+rVV10's median error is 26% (0.53 eV; always guessing the measured median gives 15%), and it binds too strongly in 21. That misses our mark of 10%."], "members": [{"member": "no strain", "r²SCAN+rVV10": -0.889, "rev-vdW-DF2": -1.187, "PBEsol": -1.618, "HSE06+D3(BJ)": -0.769}, {"member": "1.5% of biaxial tension", "r²SCAN+rVV10": -1.026, "rev-vdW-DF2": -1.322, "PBEsol": -1.773, "HSE06+D3(BJ)": -0.896}, {"member": "3% of biaxial tension", "r²SCAN+rVV10": -1.17, "rev-vdW-DF2": -1.462, "PBEsol": -1.932, "HSE06+D3(BJ)": -1.027}], "agreement": {"margin": 0.02, "all methods": {"on_each_member's_sign": {"agree": 3, "disagree": 0}, "on_each_pair's_order": {"agree": 3, "disagree": 0}}, "rev-vdW-DF2 against r²SCAN+rVV10": {"on_each_member's_sign": {"agree": 3, "disagree": 0}, "on_each_pair's_order": {"agree": 3, "disagree": 0}, "mean_difference": -0.295, "mean_absolute_difference_as_percent_of_the_mean_size": 28.7, "mean_absolute_difference_in_changes_between_members_as_percent_of_their_mean_size": 2.1}, "PBEsol against r²SCAN+rVV10": {"on_each_member's_sign": {"agree": 3, "disagree": 0}, "on_each_pair's_order": {"agree": 3, "disagree": 0}, "mean_difference": -0.746, "mean_absolute_difference_as_percent_of_the_mean_size": 72.5, "mean_absolute_difference_in_changes_between_members_as_percent_of_their_mean_size": 11.7}, "HSE06+D3(BJ) against r²SCAN+rVV10": {"on_each_member's_sign": {"agree": 3, "disagree": 0}, "on_each_pair's_order": {"agree": 3, "disagree": 0}, "mean_difference": 0.131, "mean_absolute_difference_as_percent_of_the_mean_size": 12.7, "mean_absolute_difference_in_changes_between_members_as_percent_of_their_mean_size": 8.2}}}]}